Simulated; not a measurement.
{"formula": "AgFeF5", "space_group": "C2/c", "property": "magnetic ordering temperature, exchange couplings and magnons", "method": {"name": "r²SCAN+U (U = 2.5 eV on Fe) fit to collinear orders' energies, with a classical Monte Carlo", "program": "The DFT code and UppASD 6.0.2", "known_error": "On oxides and fluorides with a U it was mostly too low, and came within a quarter of the measured ordering temperature for 7 of 9 in our first test but only 1 of 11 in a second, where it gave 0.1 to 2 times the measured one, and it was far too high for a ferromagnetic iodide."}, "notes": ["The couplings are from the energies of collinear orders, with the relaxed crystal held. 23 runs were made, in cells of up to 28 atoms. The k-meshes have 24 to 48 points.", "The magnons are from linear spin-wave theory without anisotropy.", "The Curie–Weiss temperature is much rougher than an ordering temperature, and can have the wrong sign where couplings compete.", "A coupling's neighbours are the number of such pairs that an atom of its first site has, on average.", "With a U the couplings and magnons may still be too strong. Classical spins order too low, which can hide that in the temperature.", "The remaining notes are on the crystal's structure and ground state.", "r²SCAN+U can choose the wrong magnetic order, or give one to a crystal that really has none."], "caution": "The crystal's structure or ground state is in some doubt; see the notes after the results.", "values": {"neel_temperature_K": 368, "mean_field_temperature_K": 586, "curie_weiss_temperature_K": -396, "model_keeps_the_order": true, "magnon_bandwidth_meV": 255, "fastest_magnon_speed_km_per_s": 27, "slowest_magnon_speed_km_per_s": 9.0, "mean_spins_with_what_they_induce_μB": {"Ag": 1.0, "Fe": 5.0}, "chief_couplings": [{"pair": "Ag–Fe", "distance_Å": 3.66, "neighbours": 2, "spins": "opposed", "J_meV": -17.4}, {"pair": "Ag–Fe", "distance_Å": 3.91, "neighbours": 2, "spins": "opposed", "J_meV": -47.1}, {"pair": "Ag–Fe", "distance_Å": 4.0, "neighbours": 2, "spins": "parallel", "J_meV": 3.3}, {"pair": "Ag–Fe", "distance_Å": 5.48, "neighbours": 2, "spins": "parallel", "J_meV": -3.7}, {"pair": "Ag–Fe", "distance_Å": 5.48, "neighbours": 2, "spins": "parallel", "J_meV": 2.8}, {"pair": "Ag–Fe", "distance_Å": 6.35, "neighbours": 2, "spins": "parallel", "J_meV": -3.6}, {"pair": "Ag–Ag", "distance_Å": 3.84, "neighbours": 2, "spins": "opposed", "J_meV": 6.3}, {"pair": "Ag–Ag", "distance_Å": 5.36, "neighbours": 2, "spins": "parallel", "J_meV": -1.7}, {"pair": "Ag–Ag", "distance_Å": 6.64, "neighbours": 2, "spins": "opposed", "J_meV": -6.0}, {"pair": "Fe–Fe", "distance_Å": 3.84, "neighbours": 2, "spins": "opposed", "J_meV": -25.5}, {"pair": "Fe–Fe", "distance_Å": 5.36, "neighbours": 2, "spins": "parallel", "J_meV": -1.4}]}, "structure": {"cell": {"a": 7.322, "b": 7.829, "c": 7.677, "beta": 115.61}, "sites": [["Ag", "4a", 0, 0, 0], ["Fe", "4b", 0, 0.5, 0], ["F", "4e", 0, 0.4649, 0.25], ["F", "8f", 0.0289, 0.2608, 0.9776], ["F", "8f", 0.2086, 0.0273, 0.3774]], "relaxed_in": "r²SCAN+U (U = 2.5 eV on Fe)", "starting_structure": "a calculated one, made by putting other elements into a structure from the Materials Project or the Crystallography Open Database and relaxing it with the learned potential PET-OMat"}, "ground_state": {"method": "r²SCAN+U", "program": "dft", "energy_above_hull_meV_per_atom": 19, "magnetic_order": "antiferromagnetic"}, "notes_on_the_results": {"notes": ["They are fitted to E = −Σ J e·e over pairs of unit vectors, so a positive J favours parallel spins. There are 16 couplings, out to 6.6 Å, which take in those of longer bonds. Of the couplings, 5 are too small to tell from none, and taken as none. The fit misses the energies by 0.68 meV per spin, where those energies span 150 meV per spin. Divalent silver is like divalent copper, for which KCuF₃ came out over four times too warm, and it has hardly been tested here.", "All of one atom's couplings add up to: Ag +123, Fe +175 meV. In such a sum each counts as positive where it favours this order. In the model, parallel spins lie 154 meV per spin above this order, with the structure held.", "In the model this order is stable against every small turn, so no spiral, canting or other order lies lower.", "With the same couplings, quantum spins that all had one S would have mean-field and Curie–Weiss temperatures (S + 1)/S times as large as these classical ones. But the model's moments differ in size, and if the real spins do too, no such factor holds.", "The remaining notes are on the crystal's structure and ground state.", "The crystal has moments on Ag, which has no U, and in our tests on such compounds the gap in r²SCAN+U was typically a third of HSE06's."]}, "run_times": {"this_property": ["r²SCAN+U single point, 5 runs (14 atoms, 48 k-points, spin-polarised): 9 to 19 s each on 4 vCPUs (AMD EPYC), summing to 69 s.", "r²SCAN+U single point, 18 runs (28 atoms, spin-polarised): from 8 s (24 k-points) to 23 s (30 k-points) on 16 vCPUs (AMD EPYC), summing to 4.4 min.", "UppASD, classical Heisenberg Monte Carlo temperature scan with the model's ground state and spin waves (4 spins and 34 couplings per cell, supercells of some thousands of spins): 19 s on 16 vCPUs (AMD EPYC).", "Together these used 80 vCPU-minutes."]}}